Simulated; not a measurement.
{"formula": "ScNi4Sn6", "space_group": "I-42m", "property": "electric field gradients and quadrupole couplings", "method": {"name": "r²SCAN", "program": "our DFT code", "known_error": "In our tests on 74 crystals, 83 quadrupole couplings of various elements lay typically 10% from the measured ones, and within 25% four times in five, though small ones can be far off."}, "notes": ["The gradients are for atoms at rest. Vzz is the tensor's principal value of largest size. A coupling is the size of eQVzz/h, for the isotope's tabulated quadrupole moment Q (Stone, IAEA, INDC(NDS)-0833, 2021). A site's number counts its element's sites in the structure's order.", "Spin–orbit coupling is left out, which can move the gradients at and beside Sn. In our tests it moved some heavy elements' by next to nothing, and Bi's in Bi₂Se₃ by over half.", "The gradient at Ni is less sure than the known error says. In our repeats of gradients over 0.3 × 10²¹ V/m² that passed our other checks, our DFT code's and VASP's sizes differed by over a quarter at 17 of 48 sites of Ni and 12 of 44 of Ir, against 4% of all others.", "The remaining notes are on the crystal's structure and ground state.", "r²SCAN puts grey tin, the reference for Sn, about 0.1 eV per atom too far below white tin, the metal (against the real difference in Mehl et al., arXiv:2010.07168). So a metal's formation energy can be about 0.1 eV too high for each Sn atom, as our fit to measured intermetallics also finds, with a wide scatter. That changes its energy above the hull only where elemental Sn is a competing phase."], "caution": "Some of these results are doubtful; see the notes after them.", "values": {"sites": {"Sc": {"Vzz_1e21_V_per_m2": 0.26, "asymmetry": 0.0, "Vzz_axis": "along c", "isotope": "45Sc", "quadrupole_coupling_size_MHz": 1.39, "highest_NQR_line_MHz": 0.297}, "Ni": {"Vzz_1e21_V_per_m2": -2.36, "asymmetry": 0.18, "isotope": "61Ni", "quadrupole_coupling_size_MHz": 9.26, "highest_NQR_line_MHz": 4.66}, "Sn1": {"Vzz_1e21_V_per_m2": 24.0, "asymmetry": 0.22}, "Sn2": {"Vzz_1e21_V_per_m2": -18.6, "asymmetry": 0.47}}}, "structure": {"cell": {"a": 6.734, "c": 9.221}, "sites": [["Sc", "2a", 0, 0, 0], ["Ni", "8i", 0.1834, 0.1834, 0.4343], ["Sn", "4c", 0, 0.5, 0], ["Sn", "8i", 0.1622, 0.1622, 0.7139]], "relaxed_in": "r²SCAN", "starting_structure": "a calculated one from the Open Quantum Materials Database"}, "ground_state": {"method": "r²SCAN", "program": "our DFT code", "energy_above_hull_meV_per_atom": 102, "magnetic_order": "none"}, "notes_on_the_results": {"notes": ["At Sc, a coarser mesh of k-points changes the gradient by 11%.", "At Ni, Sn1 and Sn2, a coarser mesh of k-points may change the gradient by up to a quarter, or by 0.04 × 10²¹ V/m² where it is small."]}, "run_times": {"this_property": ["Our DFT code, r²SCAN single point with electric field gradients (11 atoms, 10×10×10 k-mesh): 12 s on 16 vCPUs (AMD EPYC).", "Our DFT code, r²SCAN single point with electric field gradients (11 atoms, 432 k-points): 42 s on 4 vCPUs (Intel Xeon).", "Together these used 6.0 vCPU-minutes."]}}